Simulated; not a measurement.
{"step": "CH2C* + O* → CHC* + OH*", "face": "Mo(110)", "about": "Part of a network of reactions for the thermal atomic layer deposition of Mo on itself. The slab was cut from the crystal at rev-vdW-DF2's lattice (a = 3.149 Å), and is 6.7 Å thick, with its lowest 50% of atoms held. In rev-vdW-DF2's tests of this slab with Cl, CO and an adatom, a finer k-mesh than the energies' moved an energy of adsorption by up to 0.03 eV (1.5%), a wider cell (where the site was the same) by 0.02 eV (0.8%), and more held layers by 0.02 eV (0.9%), where the percentages are of those energies' mean size. ", "method": "Plane-wave PAW DFT in our DFT code. rev-vdW-DF2 made the structures and vibrations, from starts that learned potentials proposed, and r²SCAN+rVV10, optB88-vdW and RPBE are single points on those structures. optB88-vdW is close kin to rev-vdW-DF2, so their agreement shows little, and RPBE has no dispersion, so it binds large fragments too weakly. A star marks what is adsorbed. Each fragment is alone in its cell on a clean face, where a film that grows is crowded and rough. Energies are electronic, with no zero-point energy unless they say so. The slab is Mo64, with its lowest 32 atoms held, in a cell of 1.12 nm² by 22.5 Å, with a dipole correction. Its k-mesh is 2×2 shifted for structures and 3×3 for energies, which are extrapolated from a Gaussian smearing of 0.2 eV. Each energy had a search for lower electronic states. rev-vdW-DF2's also tested for a magnet, and the other methods have spin only where it found one. Wavenumbers are with the slab held still, so by the reduced mass the stretch of a bond to one of its atoms is too low, by up to about half where that atom is much the lighter. Reactants and products are each at their lowest found, and apart, from runs that aren't among those timed here. Atoms count as bonded within 1.22 times the sum of their covalent radii plus 0.1 Å, and hollows of different stacking aren't told apart.", "search": "The learned potential PET-MAD began 18 scans and 40 guesses with the bonds half made, and refined the lowest, which it also tried at 24 other places. Another learned potential climbed from 32 copies of the lowest tops. DFT tried 1 of the lowest paths, and a lower one may exist. Moves between sites and conformers are taken to be faster than the step. One calculator jumped between all these structures, which is the likely cause of any warning on its trajectory's energy.", "known_errors": ["Against 15 barriers of small molecules on Ru, Rh, Ir and NiAl, derived from measurements (three are those of functionals that match molecular beams, one of them RPBE), the mean absolute error was 0.41 eV (46% of the mean size) in rev-vdW-DF2, 0.50 (55%) in r²SCAN+rVV10, 0.35 (39%) in optB88-vdW and 0.16 (18%) in RPBE. On average rev-vdW-DF2 put the 7 from the gas 0.56 eV (77%) too low, the 5 splittings on the surface 0.29 eV (31%) too low and the 3 recombinations 0.28 eV (22%) too high. In rev-vdW-DF2, 29 differences between them of over 0.2 eV (0.87 on average) were 58% off, and 86% had the right sign. So rev-vdW-DF2 missed our pass mark (0.2 eV and 25%, with differences under 50% off and 85% right in sign). RPBE met it. Trends between faces are barely tested. No measured case had a halogen, a precursor or a large ligand, or was on Mo or a silicide.", "A random 162 steps were searched again on PET-MAD alone, about three times as hard and from another seed. In rev-vdW-DF2 its top was over 0.1 eV lower (about 14% of a typical barrier) in 24, and that much higher in 11. Only 10 of the lower ones were converged saddles that lead to the products, and those were at most 0.5 eV lower.", "As a test of the program alone, VASP made r²SCAN+rVV10 single points on the same structures for 1099 steps of smaller fragments without spin. Its barriers differed from our DFT code's by a mean 0.004 eV (0.6% of their mean size), and by at most 0.03."], "outcome": "On the lowest proposed path DFT couldn't converge this step's saddle, so the barrier is only an estimate, which may be too high or too low. The top is no stationary point: DFT relaxed it with its reacting coordinates held where PET-MAD's path was highest, and with springs on any other bond within the adsorbate that was about to part. ", "reaction_energy_eV": {"rev-vdW-DF2": 0.17, "r²SCAN+rVV10": 0.12, "optB88-vdW": 0.22, "RPBE": 0.23, "range": "0.11 eV, 59% of their mean size (0.10 eV without RPBE)", "signs": "agree"}, "in_rev-vdW-DF2": {"apart": {"CH2C*": "C to 3 Mo; C to 2 Mo", "O*": "O to 3 Mo", "CHC*": "C to 3 Mo (×2)", "OH*": "O to 3 Mo"}, "at_the_top": {"bonds_to_the_slab_Å": {"C1–Mo(s)": [2.03, 2.11, 2.15], "C2–Mo(s)": [2.28, 2.37, 2.38], "H3–Mo(s)": [2.02], "O5–Mo(s)": [2.11, 2.11, 2.2]}, "own_bonds_Å": {"C1–C2": 1.43, "C2–H4": 1.1}, "bader_charge_e": -2.12, "bader_charges_e": {"C1": -0.84, "C2": -0.6, "H3": 0.36, "H4": 0.07, "O5": -1.12}, "work_function_eV": {"clean": 4.84, "with_it": 4.74}, "d_band_centre_of_the_bonded_atoms_when_clean_eV": -0.21, "largest_move_of_a_slab_atom_Å": 0.17, "wavenumbers_cm-1": "1397i 248 311 318 374 409 454 481 521 682 819 1080 1138 1322 2938", "structure_Å": "C1 0.00 0.00 1.30; C2 1.10 -0.83 1.67; H3 1.30 -2.28 1.54; H4 1.41 -0.86 2.73; O5 1.97 -3.33 1.35; Mo(s) -0.43 -1.64 0.05; Mo(s) -1.32 1.00 0.12; Mo(s) 1.52 0.87 0.06; Mo(s) 2.52 -1.62 0.07; Mo(s) 0.56 -4.23 0.07; Mo(s) 3.37 -4.26 0.06"}}, "run_times": ["a search for a fragment's poses with the learned potential PET-MAD (68 atoms): 63 s on 16 vCPUs (AMD EPYC).", "a search for a step's saddles with the learned potential PET-MAD (69 atoms): 1,095 s on 16 vCPUs (AMD EPYC).", "rev-vdW-DF2 search for a saddle and its ends in our DFT code, with the learned potential PET-MAD choosing the steps (69 atoms): 2,285 s on 16 vCPUs (AMD EPYC).", "rev-vdW-DF2 relaxation of a slab in our DFT code (64 atoms): 29 s on 16 vCPUs (AMD EPYC).", "rev-vdW-DF2 single point on a slab in our DFT code, with a search for lower electronic states, 3 runs (64 to 69 atoms): 19 to 367 s each on 16 vCPUs (AMD EPYC).", "r²SCAN+rVV10 single point on a slab in our DFT code, with a search for lower electronic states, 2 runs (64 to 69 atoms): 123 s each on 16 vCPUs (AMD EPYC).", "optB88-vdW single point on a slab in our DFT code, with a search for lower electronic states, 2 runs (64 to 69 atoms): 37 to 103 s each on 16 vCPUs (AMD EPYC, Intel Xeon).", "RPBE single point on a slab in our DFT code, with a search for lower electronic states, 2 runs (64 to 69 atoms): 32 to 55 s each on 16 vCPUs (AMD EPYC).", "searches for saddles and their ends with a learned potential, and not DFT (69 atoms): 20 s on one shared H100.", "rev-vdW-DF2 force constants of an adsorbate by finite differences in our DFT code (69 atoms): 401 s on 16 vCPUs (AMD EPYC)."]}